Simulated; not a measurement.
{"formula": "YMgCuP2", "space_group": "P3m1", "property": "surface energy and band edges", "of": {"face": "(2 0 -2 1)", "terminations": ["half a plane of YCu, with Mg at 0.10 Å beneath it as cut", "half a plane of YCu, with P at 0.70 Å beneath it as cut"]}, "method": {"name": "r²SCAN on a slab", "program": "dft"}, "notes": ["The cut leaves half of one plane on each side, and a face that ends in a whole plane can have very different values.", "The cut breaks 8.9 Y–P (2.80 to 2.90 Å), 5.3 Cu–P (2.40 to 2.83 Å) and 3.6 Mg–P (2.51 Å) bonds per nm², besides 5.3 Y–Cu (3.19 Å) and 4.5 Mg–Cu (2.98 Å) contacts, for the two new faces together.", "The slab's two sides differ, so its energy and stress are their means, and any pair of numbers is in the order of the terminations.", "The slab is bare and stoichiometric. A learned potential (PET-OMat) chose its cut."], "caution": "Some of these results are doubtful; see the notes after them.", "values": {"mean_surface_energy_J_per_m2": null, "ionisation_energy_eV": null, "electron_affinity_eV": null}, "structure": {"cell": {"a": 4.022, "c": 6.752}, "sites": [["Y", "1a", 0, 0, 0], ["Mg", "1b", "1/3", "2/3", 0.3996], ["Cu", "1c", "2/3", "1/3", 0.6759], ["P", "1b", "1/3", "2/3", 0.767], ["P", "1c", "2/3", "1/3", 0.2575]], "relaxed_in": "r²SCAN", "starting_structure": "a calculated one, made by putting other elements into a structure from the Materials Project or the Crystallography Open Database and relaxing it with the learned potential PET-OMat", "slab": {"atoms": 100, "thickness_A": 16.9, "surface_cell": {"a": 8.04, "b": 14.09, "gamma": 81.8}}}, "ground_state": {"method": "r²SCAN", "program": "dft", "energy_above_hull_meV_per_atom": 0, "magnetic_order": "none"}, "notes_on_the_results": {"notes": ["As cut, the slab seems to have an electric field inside, from a polar cut or from charge that passes between its sides, and it wasn't relaxed. Another termination of this face needn't have one. Such a field tilts a slab's levels, and makes its energy depend on its thickness. So its figures are unreliable, and none is given as a value.", "The remaining notes are on the crystal's structure and ground state.", "In r²SCAN, a gap as narrow as this crystal's is often half the real one, or less."], "on_the_method": {"known_error": "None applies, since it gives no value."}}, "run_times": {"this_property": ["The learned potential PET-OMat, first guess at the structure, which DFT may not use (5 atoms): 9 s on 4 vCPUs (AMD EPYC).", "The learned potential PET-OMat, screening and relaxations of candidate slabs, 5 runs (at most 128 atoms): from 29 s (1 face) to 3.3 min (12 faces) on 16 vCPUs, summing to 6.8 min.", "r²SCAN single point, 14 runs: from 10 s (15 atoms, 196 k-points, cell with vacuum) to 5.0 min (100 atoms, 28 k-points, cell with vacuum) on 16 vCPUs (AMD EPYC), summing to 18 min.", "r²SCAN single point, 11 runs: from 7 s (5 atoms, 245 k-points) to 99 s (5 atoms, 2,058 k-points) on 4 vCPUs (AMD EPYC), summing to 6.2 min.", "r²SCAN relaxation in a fixed cell, 2 runs (18 k-points, cell with vacuum): 20 s (30 atoms, 4 steps) and 49 s (45 atoms, 5 steps) on 16 vCPUs (AMD EPYC).", "r²SCAN single point with band energies (45 atoms, 21 k-points, bands at 21 k-points, cell with vacuum): 60 s on 16 vCPUs (AMD EPYC).", "r²SCAN single point with band energies, 2 runs (5 atoms, bands at 1 k-point): 6 s (243 k-points) and 7 s (196 k-points) on 4 vCPUs (AMD EPYC).", "HSE06 single point with band energies (5 atoms, 196 k-points, bands at 2 k-points): 18 s on 16 vCPUs (AMD EPYC).", "HSE06 single point (30 atoms, 8 k-points, cell with vacuum): 86 s on 16 vCPUs (AMD EPYC).", "Together these used 8.0 vCPU-hours.", "These runs were for 6 cuts of its faces together."]}}